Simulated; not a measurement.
{"formula": "Ca3MgGa", "space_group": "Cmcm", "property": "relaxed structure and formation energy", "method": {"name": "r²SCAN", "program": "dft", "known_error": "On alloys and other crystals with few anions or none in our tests, it missed measured formation enthalpies by 0.05 eV per atom and volumes by 1.5% on average. Its competing phases and elements may have used any of our builds. Put on one zero, their energies agreed within 0.13 meV per atom in nine of ten, but about one magnetic run in fifty ended in another state."}, "notes": ["A learned potential took the relaxation's first steps, and DFT finished it. No distortion of lower symmetry was looked for, except any that an order of spins or orbitals brings, so the crystal may be unstable against one.", "The hull is built from a list of measured and predicted phases of these elements, in the same method. Most of those were relaxed by a learned potential and then loosely by DFT, which in a few left the potential's cell as it was.", "The states at the Fermi level are averaged over about 0.1 eV.", "A label such as Ca1 counts that element's sites, in the structure's order.", "The formation energy is relative to fcc Ca, hcp Mg and α-Ga.", "Our list of phases has no other structure of this formula, so none was compared."], "structure": {"cell": {"a": 5.349, "b": 21.014, "c": 5.349}, "sites": [["Ca", "4c", 0, 0.0718, 0.25], ["Ca", "4c", 0, 0.2502, 0.25], ["Ca", "4c", 0, 0.4295, 0.25], ["Mg", "4c", 0, 0.6602, 0.25], ["Ga", "4c", 0, 0.839, 0.25]], "relaxed_in": "r²SCAN", "before_relaxation": {"source": "a calculated one from the Alexandria database", "space_group": "Cmcm", "cell": {"a": 5.373, "b": 20.865, "c": 5.372}, "sites": [["Ca", "4c", 0, 0.0705, 0.25], ["Ca", "4c", 0, 0.25, 0.25], ["Ca", "4c", 0, 0.4304, 0.25], ["Mg", "4c", 0, 0.6596, 0.25], ["Ga", "4c", 0, 0.8404, 0.25]]}}, "values": {"formation_energy_eV_per_atom": -0.225, "energy_above_hull_meV_per_atom": 70, "cohesive_energy_eV_per_atom": 2.39, "band_gap_eV": 0.0, "states_at_fermi_level_per_eV_per_atom": 0.62, "unenhanced_sommerfeld_coefficient_mJ_per_K2_per_mol_of_atoms": 1.46, "density_g_per_cm3": 2.37, "volume_Å3_per_atom": 30.06, "magnetic_order": "none", "dimensions_of_bonding": 3, "is_polar": false, "nearest_neighbours_Å": {"Ca–Ga": 3.26, "Ca–Mg": 3.26}, "neighbours": {"Ca1": "2 Mg at 3.26 Å, 2 Ga at 3.27 Å and 9 Ca at 3.75 to 4.03 Å", "Ca2": "4 Ga (2 at 3.26 and 2 at 3.27 Å), 4 Mg (2 at 3.27 and 2 at 3.28 Å) and 6 Ca (1 at 3.75, 1 at 3.77 and 4 at 3.78 Å)", "Ca3": "2 Mg at 3.27 Å, 2 Ga at 3.28 Å and 9 Ca at 3.77 to 4.01 Å", "Mg": "8 Ca (2 at 3.26, 4 at 3.27 and 2 at 3.28 Å)", "Ga": "8 Ca (2 at 3.26, 4 at 3.27 and 2 at 3.28 Å)"}, "shortest_distances_of_other_pairs_Å": {"Mg–Ga": 3.76}, "lowest_mixture_of_other_formulas": [{"formula": "Ca28Ga11", "space_group": "Imm2", "share_of_atoms": 0.686, "formation_energy_eV_per_atom": -0.362, "structure_is_from": "the Materials Project"}, {"formula": "CaMg2", "space_group": "P6_3/mmc", "share_of_atoms": 0.3, "formation_energy_eV_per_atom": -0.131, "structure_is_from": "the Materials Project"}, {"formula": "Ca8Ga7", "space_group": "P2_13", "share_of_atoms": 0.014, "formation_energy_eV_per_atom": -0.519, "structure_is_by_analogy": true}], "energy_above_that_mixture_meV_per_atom": 70}, "notes_on_the_results": {"notes": ["No lower state came from starting with parallel or opposed spins."]}, "run_times": {"relaxation_and_ground_state": ["The learned potential PET-MAD, first guess at the structure, which DFT may not use (10 atoms): 12 s on 4 vCPUs (Intel Xeon).", "r²SCAN single point, 11 runs (10 atoms): from 9 s (128 k-points, light settings) to 53 s (128 k-points, spin-polarised, light settings) on 4 vCPUs (AMD EPYC), summing to 5.9 min.", "r²SCAN relaxation, 2 runs (10 atoms): 10 s (320 k-points, 4 steps) and 16 s (128 k-points, 6 steps) on 16 vCPUs.", "r²SCAN single point with band energies (10 atoms, 144 k-points, bands at 147 k-points): 14 s on 16 vCPUs (AMD EPYC).", "Together these used 35 vCPU-minutes."]}}